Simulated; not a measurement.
{"formula": "V5Si", "space_group": "Cmmm", "property": "magnetic ground state among collinear orders", "method": {"name": "r²SCAN", "program": "dft", "known_error": "On metals of V to Ni other than oxides and halides in our tests, it told rightly whether a magnet has a net moment or is an antiferromagnet in 82 of 96, made strong magnets' net moments 14% too large on average, and gave moments to 13 of 22 that have no magnetic order. Its competing phases and elements may have used any of our builds. Put on one zero, their energies agreed within 0.13 meV per atom in nine of ten, but about one magnetic run in fifty ended in another state."}, "notes": ["The moments are spins alone, and a site's is that within a sphere whose radius is about 0.4 of its atom's shortest bond.", "A label such as V1 counts that element's sites, in the structure's order.", "Plain r²SCAN's moments in the antiferromagnetic metals that we tested were about right where the measured ones are large, but 1 to 2 μB too high where those are about 2 μB or less. Plain r²SCAN also gives moments, small or large, to many metals that have no magnetic order."], "caution": "Some of these results are doubtful; see the notes after them.", "values": {"magnetic_order": "antiferromagnetic", "kind_of_order_is_decided_in_this_method": false, "net_moment_μB_per_formula_unit": 0.0, "site_moments_μB": {"V1": [0.51, -0.51], "V2": [0.43, -0.43]}, "list_of_orders": [{"order": "the ground state's order (spins opposed in all of the V2–V2 pairs at 2.83 Å and all of the V1–V1 pairs at 3.12 Å)", "energy_meV_per_magnetic_atom": -2.6}, {"order": "spins opposed in all of the V1–V1 pairs at 3.12 Å (0.3 μB on only 1/3 of the V)", "energy_meV_per_magnetic_atom": -0.3}, {"order": "no moments", "energy_meV_per_magnetic_atom": 0}]}, "structure": {"cell": {"a": 4.076, "b": 12.319, "c": 3.12}, "sites": [["V", "2a", 0, 0, 0], ["V", "4i", 0, 0.3305, 0], ["V", "4j", 0, 0.1595, 0.5], ["Si", "2c", 0.5, 0, 0.5]], "relaxed_in": "r²SCAN", "starting_structure": "a calculated one from the Alexandria database"}, "ground_state": {"method": "r²SCAN", "program": "dft", "energy_above_hull_meV_per_atom": 69}, "notes_on_the_results": {"notes": ["By their coarse meshes of k-points, the list's energies can be several meV off.", "The magnetic order is undecided, since the lowest states are too close to rank with confidence. The values are for one of them. Spins are opposed in all of the V2–V2 pairs at 2.84 Å and in all of the V1–V2 pairs at 2.92 Å. Only some starts reach its moments, and DFT often gives such a metal moments that the real one lacks, so this one's may not be real.", "This is the lowest state found from nine collinear starts. The list's distances and energies, per magnetic atom, are from rougher runs with fewer k-points, on the structure relaxed from parallel spins. With the two compared states relaxed and with the full k-points, this state lies 2.2 meV per magnetic atom below the state without moments. The atoms that count as magnetic here are 3/5 of the V."]}}